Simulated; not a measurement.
{"formula": "LiPa5S8", "space_group": "C2", "property": "orbital make-up of the electronic states", "method": {"name": "r²SCAN, with Löwdin's projections of the states", "program": "our DFT code", "known_error": "In our tests on 61 crystals, our DFT code and VASP agreed within 0.05 eV on a centre and 1 point on a share nine times in ten, but another choice of orbitals often changes a share by 10 to 60% of itself, and typically moves a centre by 0.1 eV, or by 0.3 for an early metal's d and 0.7 for a metal's p."}, "notes": ["Our DFT code projects the states on free atoms' orbitals, made orthogonal by Löwdin's method, and our own script averages over energy, so counts and shares are approximate.", "A shell's centre is the mean energy of the middle 80% of its filled states, over all its element's atoms, and its marks are the means around their 10% and 90% points. Its count includes its share of the bonds, so a formally empty shell has one too.", "Energies are from the Fermi level, and states are counted down to −12 eV, or −17 for Pa 6d and S 3p. A shell may have gaps between its marks, so its centre is a mean and needn't be a level. Weight in a distant band can pull a mark far out, and the centre too.", "In reality the 5f states of Pa are much changed by spin–orbit coupling and by correlation, which are left out, so their figures are only a rough guide.", "Densities of states are of both spins, and are converged to about 5%, except beside narrow peaks and in dips. Those at the Fermi level are averaged over about 0.1 eV, so beside a steep edge they take in its tail.", "The rest of the states lies in shells that aren't named, such as most elements' outer s, or in no orbital, as between the atoms. Most metals' empty p shells aren't projected on, so their neighbours' counts and shares take in part of that weight.", "The d shell of Pa is wide enough to take in part of the neighbours' states, so its weight in the filled states and at the Fermi level can be too high.", "The remaining notes are on the crystal's structure and ground state.", "Few compounds of Pa have been made, so a missing competing phase is likelier than usual.", "A partly filled 5f shell has several states in r²SCAN, and a calculation can end in one that is up to 0.1 eV per atom above the lowest, with another gap and another ranking of the magnetic orders. An order of the 5f electrons can distort a crystal far more here than it really does: in our tests it strained a cubic one by 3.5%.", "r²SCAN puts the filled 5f levels of protactinium too high and the empty ones too low, which can close a gap.", "r²SCAN can give a metal moments that are too large, or that the real one lacks, and can choose the wrong order."], "caution": "The crystal's structure or ground state is in some doubt; see the notes after the results.", "values": {"filled_shells": {"Pa 6d": {"electrons_per_atom": 2.6, "centre_eV": null, "lower_mark_eV": null, "upper_mark_eV": -0.5}, "Pa 5f": {"electrons_per_atom": 1.9, "centre_eV": -1.25, "lower_mark_eV": -4.7, "upper_mark_eV": -0.1}, "S 3p": {"electrons_per_atom": 4.3, "centre_eV": -4.71, "lower_mark_eV": -6.4, "upper_mark_eV": -3.2}}, "states_at_the_fermi_level_per_eV_per_atom": 0.61, "mean_states_per_eV_per_atom_in_ranges_from_the_fermi_level": {"−1.5 to 0 eV": 0.48, "−0.3 to 0 eV": 0.89, "0 to 0.3 eV": 0.97, "0 to 1.5 eV": 2.21}, "shares_at_the_fermi_level_percent": {"Pa 5f": 72, "Pa 6d": 21, "S 3p": 3, "the rest": 4}, "states_at_the_fermi_level_per_eV_per_atom_of_its_element": {"Pa 6d": 0.35, "Pa 5f": 1.24, "S 3p": 0.037}}, "structure": {"cell": {"a": 11.497, "b": 8.509, "c": 8.163, "beta": 134.59}, "sites": [["Li", "2a", 0, 0, 0], ["Pa", "2b", 0, 0.2373, 0.5], ["Pa", "4c", 0.1186, 0.6196, 0.8678], ["Pa", "4c", 0.25, 0.3504, 0.3739], ["S", "4c", 0.0689, 0.9452, 0.7534], ["S", "4c", 0.0829, 0.2982, 0.9019], ["S", "4c", 0.1815, 0.6722, 0.2619], ["S", "4c", 0.1856, 0.5257, 0.6144]], "relaxed_in": "r²SCAN", "starting_structure": "a calculated one from the Alexandria database"}, "ground_state": {"method": "r²SCAN", "program": "our DFT code", "energy_above_hull_meV_per_atom": 71, "magnetic_order": "antiferromagnetic"}, "notes_on_the_results": {"notes": ["Part of Pa 6d lies far down, among the s bands, which pull its lower mark down to −13.7 eV, and can pull its centre too, which comes out at −5.26 eV, so neither is given as a value.", "Within 1.5 eV of the Fermi level the density of states, per eV and atom and averaged over about 0.1 eV, is highest (3.68) at +1.30 eV. Unaveraged, it is under 0.002, as in a gap or a very light band, from about −2.63 to −1.23 eV.", "The remaining notes are on the crystal's structure and ground state.", "The crystal's relaxation began in space group I-4 with 14 atoms in the primitive cell, and didn't keep that symmetry.", "The ground state's moments on protactinium are the spins alone, without the orbital moments that spin–orbit coupling brings. The real moments on protactinium, and their order, may be quite different, or they may vanish.", "Spin–orbit coupling takes the ground state's density of states at the Fermi level from 0.61 to 0.97 per eV per atom. So large a change may come from a sharp peak, and is then unreliable."]}, "run_times": {"this_property": ["Our DFT code, r²SCAN single point with density of states (28 atoms, 75 k-points, 600-point k-mesh for the density of states, spin-polarised): 15 min on 16 vCPUs (Intel Xeon)."]}}